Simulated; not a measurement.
{"formula": "Bi2SnS4", "space_group": "C2/m", "property": "orbital make-up of the electronic states", "method": {"name": "r²SCAN+rVV10, with Löwdin's projections of the states", "program": "our DFT code", "known_error": "In our tests on 61 crystals, our DFT code and VASP agreed within 0.05 eV on a centre and 1 point on a share nine times in ten, but another choice of orbitals often changes a share by 10 to 60% of itself, and typically moves a centre by 0.1 eV, or by 0.3 for an early metal's d and 0.7 for a metal's p."}, "notes": ["Our DFT code projects the states on free atoms' orbitals, made orthogonal by Löwdin's method, and our own script averages over energy, so counts and shares are approximate.", "A shell's centre is the mean energy of the middle 80% of its filled states, over all its element's atoms, and its marks are the means around their 10% and 90% points. Its count includes its share of the bonds, so a formally empty shell has one too.", "Energies are from the valence-band top, and states are counted down to −17 eV. A shell may have gaps between its marks, so its centre is a mean and needn't be a level. Weight in a distant band can pull a mark far out, and the centre too.", "The shares of the highest filled and the lowest empty state are means over any states that are degenerate with them. Those within 0.3 eV can differ, since a flatter band nearby can outweigh that state.", "The rest of the states lies in shells that aren't named, such as most elements' outer s, or in no orbital, as between the atoms.", "These states are calculated without spin–orbit coupling, which would split Bi 6p and Sn 5p, and could mix or swap the make-up of the band edges.", "The remaining notes are on the crystal's structure and ground state.", "The ground state's two gaps alone don't show whether spin–orbit coupling has inverted the bands.", "Without spin–orbit coupling, the gap in r²SCAN+rVV10 of a compound of Pb, Bi or Po can be far wider than the real one, as it is in PbTe and Bi₂Te₃.", "With spin–orbit coupling a gap in r²SCAN+rVV10 is usually too narrow, unless the bands are inverted, so it needn't be nearer the real one than the gap without."], "caution": "The crystal's structure or ground state is in some doubt; see the notes after the results.", "structure": {"cell": {"a": 15.126, "b": 4.022, "c": 6.908, "beta": 115.02}, "sites": [["Bi", "4i", 0.2709, 0, 0.2772], ["Sn", "2a", 0, 0, 0], ["S", "4i", 0.127, 0, 0.4519], ["S", "4i", 0.3654, 0, 0.0074]], "relaxed_in": "r²SCAN+rVV10", "starting_structure": "a calculated one from the Alexandria database"}, "values": {"filled_shells": {"Bi 6s": {"electrons_per_atom": 2.0, "centre_eV": -10.74, "lower_mark_eV": -14.4, "upper_mark_eV": -3.6}, "Bi 6p": {"electrons_per_atom": 2.2, "centre_eV": null, "lower_mark_eV": null, "upper_mark_eV": -2.6}, "Sn 5s": {"electrons_per_atom": 1.9, "centre_eV": -5.72, "lower_mark_eV": -9.4, "upper_mark_eV": -0.7}, "Sn 5p": {"electrons_per_atom": 1.6, "centre_eV": null, "lower_mark_eV": null, "upper_mark_eV": -2.3}, "S 3p": {"electrons_per_atom": 4.7, "centre_eV": -3.11, "lower_mark_eV": -5.9, "upper_mark_eV": -1.3}}, "shares_within_0.3_eV_of_the_valence_band_top_percent": {"S 3p": 65, "Sn 5s": 21, "Bi 6s": 6, "Bi 6p": 4, "Sn 5p": 1, "the rest": 4}, "shares_within_0.3_eV_of_the_conduction_band_bottom_percent": {"Bi 6p": 49, "Sn 5p": 18, "S 3p": 11, "Sn 5s": 1, "Bi 6s": 1, "the rest": 21}, "shares_of_the_highest_filled_state_percent": {"S 3p": 68, "Sn 5s": 22, "Bi 6s": 6, "Bi 6p": 2, "the rest": 3}, "shares_of_the_lowest_empty_state_percent": {"Bi 6p": 56, "Sn 5p": 15, "S 3p": 6, "the rest": 23}}, "ground_state": {"method": "r²SCAN+rVV10", "program": "our DFT code", "energy_above_hull_meV_per_atom": 88, "magnetic_order": "none"}, "notes_on_the_results": {"notes": ["Part of Bi 6p lies far down, among the s bands, which pull its lower mark down to −12.9 eV, and can pull its centre too, which comes out at −5.09 eV, so neither is given as a value.", "Part of Sn 5p lies far down, among the s bands, which pull its lower mark down to −13.4 eV, and can pull its centre too, which comes out at −5.27 eV, so neither is given as a value.", "The remaining notes are on the crystal's structure and ground state.", "Another structure of this formula, one built by analogy with a form of PbBi₂S₄, in space group Pnma, lies 66 meV per atom below the crystal."]}, "run_times": {"this_property": ["Our DFT code, r²SCAN+rVV10 single point with density of states (7 atoms, 320 k-points, 1,764-point k-mesh for the density of states): 26 s on 16 vCPUs (AMD EPYC)."]}}